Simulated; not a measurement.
{"formula": "FrNiI3", "space_group": "P6_3/mmc", "property": "orbital make-up of the electronic states", "method": {"name": "r²SCAN+U+rVV10 (U = 2.4 eV on Ni), with Löwdin's projections of the states", "program": "our DFT code", "known_error": "In our tests on eleven compounds of Cr to Ni, VASP's U, which acts on other orbitals than our DFT code's, gave the d states 1 to 9 points more of the valence edge, in one made the lowest empty state another band's, and moved the d states' centre up by up to 0.4 eV and the anion's p down by up to 0.6 in the five where those were compared, while another choice of orbitals often changes a share by 10 to 60% of itself."}, "notes": ["Our DFT code projects the states on free atoms' orbitals, made orthogonal by Löwdin's method, and our own script averages over energy, so counts and shares are approximate.", "A shell's centre is the mean energy of the middle 80% of its filled states, over all its element's atoms, and its marks are the means around their 10% and 90% points. Its count includes its share of the bonds, so a formally empty shell has one too.", "Energies are from the valence-band top, and states are counted down to −12 eV, or −17 for I 5p. A shell may have gaps between its marks, so its centre is a mean and needn't be a level. Weight in a distant band can pull a mark far out, and the centre too.", "The U lowers the filled states of the shell that it acts on and raises the empty ones, so these figures depend on its size.", "The shares of the highest filled and the lowest empty state are means over any states that are degenerate with them. Those within 0.3 eV can differ, since a flatter band nearby can outweigh that state.", "The rest of the states lies in shells that aren't named, such as most elements' outer s, or in no orbital, as between the atoms. Most metals' empty p shells aren't projected on, so their neighbours' counts and shares take in part of that weight.", "These states are calculated without spin–orbit coupling, which would split I 5p.", "The remaining notes are on the crystal's structure and ground state.", "Nearly all the compounds of Fr from which the hull is built are copies of like elements' compounds, so a missing competing phase is likelier than usual.", "In our tests on five chlorides and bromides, the gap in r²SCAN with a U was up to 1.5 eV too narrow.", "With spin–orbit coupling a gap in r²SCAN+U+rVV10 is usually too narrow, so it needn't be nearer the real one than the gap without.", "r²SCAN+U+rVV10 can choose the wrong magnetic order, or give one to a crystal that really has none."], "caution": "The crystal's structure or ground state is in some doubt; see the notes after the results.", "structure": {"cell": {"a": 8.059, "c": 6.717}, "sites": [["Fr", "2c", "1/3", "2/3", 0.25], ["Ni", "2a", 0, 0, 0], ["I", "6h", 0.8413, 0.6826, 0.25]], "relaxed_in": "r²SCAN+U+rVV10 (U = 2.4 eV on Ni)", "starting_structure": "a guess, made by putting other elements into another crystal's structure, with its cell estimated from like compounds, by learned potentials and a fit to DFT's volumes"}, "values": {"filled_shells": {"Ni 3d": {"electrons_per_atom": 8.5, "centre_eV": -3.74, "lower_mark_eV": -5.2, "upper_mark_eV": -1.9}, "I 5p": {"electrons_per_atom": 5.5, "centre_eV": -1.58, "lower_mark_eV": -3.7, "upper_mark_eV": -0.4}}, "shares_within_0.3_eV_of_the_valence_band_top_percent": {"I 5p": 94, "Ni 3d": 4, "the rest": 1}, "shares_within_0.3_eV_of_the_conduction_band_bottom_percent": {"Ni 3d": 74, "I 5p": 23, "the rest": 4}, "shares_of_the_highest_filled_state_percent": {"I 5p": 100}, "shares_of_the_lowest_empty_state_percent": {"Ni 3d": 77, "I 5p": 18, "the rest": 6}}, "ground_state": {"method": "r²SCAN+U+rVV10", "program": "our DFT code", "energy_above_hull_meV_per_atom": 0, "magnetic_order": "antiferromagnetic"}, "notes_on_the_results": {"notes": ["The remaining notes are on the crystal's structure and ground state.", "The ground state's band edges weren't searched for again with spin–orbit coupling, so its gap with that may be too wide."]}, "run_times": {"this_property": ["Our DFT code, r²SCAN+U+rVV10 single point with density of states (20 atoms, 36 k-points, 252-point k-mesh for the density of states, spin-polarised): 4.1 min on 16 vCPUs (Intel Xeon)."]}}